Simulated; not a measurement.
{"formula": "TiSe2", "space_group": "P-3m1", "property": "optical phonons", "units": {"highest phonon at Γ without LO–TO splitting": "cm⁻¹", "highest phonon at Γ with LO–TO splitting": "cm⁻¹"}, "notes": ["The starting structure is a measured one from the Crystallography Open Database, with 3 atoms in the primitive cell.", "A method without structure_from relaxed the crystal itself. Its time sums all of its runs on this crystal, with any search of magnetic orders. A method with structure_from starts from that ground state, whose runs its time leaves out, and so does one with relaxed_again_from, which then relaxes the crystal by its own method. Runs on elements and free atoms, which many crystals share, are mostly left out too. Machines differ, so like runs' times can differ severalfold. K-points are counted before symmetry."], "caution": "Some of these results are doubtful; see the notes after them.", "calculated": {"learned potentials": [{"method": "PET-MAD, harmonic, on a structure that the potential relaxed and DFT didn't", "program": "the learned potential PET-MAD", "relaxed_again_from": "r²SCAN+rVV10", "calculation": "harmonic phonons in a learned potential", "notes": ["PET-MAD learned no dispersion forces, so the low modes that move whole layers, chains or molecules are unsure."], "values": {"highest phonon at Γ without LO–TO splitting": 321}, "vCPU_hours": 0.037, "longest_run": "phonopy, phonon spectrum and thermal properties from given force constants (3 atoms): 1 s on 4 vCPUs (Intel Xeon)"}, {"method": "PET-OMAD, harmonic, on a structure that the potential relaxed and DFT didn't", "program": "the learned potential PET-OMAD", "relaxed_again_from": "r²SCAN+rVV10", "calculation": "harmonic phonons in a learned potential", "notes": ["PET-OMAD learned no dispersion forces, so the low modes that move whole layers, chains or molecules are unsure."], "values": {"highest phonon at Γ without LO–TO splitting": 306}, "vCPU_hours": 0.027, "longest_run": "phonopy, phonon spectrum and thermal properties from given force constants (3 atoms): 1 s on 4 vCPUs (Intel Xeon)"}, {"method": "PET-OMat, harmonic, on a structure that the potential relaxed and DFT didn't", "program": "the learned potential PET-OMat", "relaxed_again_from": "r²SCAN+rVV10", "calculation": "harmonic phonons in a learned potential", "notes": ["PET-OMat learned no dispersion forces, so the low modes that move whole layers, chains or molecules are unsure."], "caution": "Some of these results are doubtful; see the notes after them.", "values": {"highest phonon at Γ without LO–TO splitting": 301}, "vCPU_hours": 0.029, "longest_run": "phonopy, phonon spectrum and thermal properties from given force constants (3 atoms): 1 s on 4 vCPUs (Intel Xeon)", "notes_on_the_results": {"notes": ["Stability: there are imaginary modes at 2 of the 14 wavevectors that were calculated.", "With every imaginary mode, which is 0.1% of all, taken as a real one of the same size, the sums over the zone give a mean frequency of 151 cm⁻¹, a zero-point energy of 28.1 meV per atom, and at 298 K an entropy of 36.7 and a heat capacity of 23.7 J/(K·mol of atoms)."]}}], "the local density approximation": [{"method": "LDA", "program": "our DFT code", "structure_from": "LDA", "calculation": "lattice dynamics at Γ", "qualified_as": {"highest phonon at Γ with LO–TO splitting": "the same as without the splitting, since it is a metal in LDA"}, "values": {"highest phonon at Γ without LO–TO splitting": 316, "highest phonon at Γ with LO–TO splitting": 316}, "vCPU_hours": 0.27, "longest_run": "Our DFT code, LDA DFPT Γ-point phonons with their ground state (3 atoms, 4,356 k-points): 61 s on 16 vCPUs (Intel Xeon)"}], "GGAs": [{"method": "AM05", "program": "VASP 6.6.1", "structure_from": "AM05", "calculation": "lattice dynamics at Γ", "qualified_as": {"highest phonon at Γ with LO–TO splitting": "the same as without the splitting, since it is a metal in AM05"}, "values": {"highest phonon at Γ without LO–TO splitting": 297, "highest phonon at Γ with LO–TO splitting": 297}}, {"method": "BLYP", "program": "our DFT code", "structure_from": "BLYP", "calculation": "lattice dynamics at Γ", "qualified_as": {"highest phonon at Γ with LO–TO splitting": "the same as without the splitting, since it is a metal in BLYP"}, "caution": "Some of these results are doubtful; see the notes after them.", "values": {"highest phonon at Γ without LO–TO splitting": 267, "highest phonon at Γ with LO–TO splitting": 267}, "vCPU_hours": 0.2, "longest_run": "Our DFT code, BLYP DFPT Γ-point phonons with their ground state (3 atoms, 1,800 k-points): 45 s on 16 vCPUs (AMD EPYC)"}, {"method": "PBE", "program": "our DFT code", "structure_from": "PBE", "calculation": "lattice dynamics at Γ", "qualified_as": {"highest phonon at Γ with LO–TO splitting": "the same as without the splitting, since it is a metal in PBE"}, "values": {"highest phonon at Γ without LO–TO splitting": 287, "highest phonon at Γ with LO–TO splitting": 287}, "vCPU_hours": 0.17, "longest_run": "Our DFT code, PBE DFPT Γ-point phonons with their ground state (3 atoms, 3,610 k-points): 39 s on 16 vCPUs (AMD EPYC)"}, {"method": "PBEsol", "program": "our DFT code", "structure_from": "PBEsol", "calculation": "lattice dynamics at Γ", "qualified_as": {"highest phonon at Γ with LO–TO splitting": "the same as without the splitting, since it is a metal in PBEsol"}, "values": {"highest phonon at Γ without LO–TO splitting": 305, "highest phonon at Γ with LO–TO splitting": 305}, "vCPU_hours": 0.44, "longest_run": "Our DFT code, PBEsol DFPT Γ-point phonons with their ground state (3 atoms, 3,600 k-points): 99 s on 16 vCPUs (AMD EPYC)"}, {"method": "PBEsol, harmonic, on the crystal relaxed again in that", "program": "our DFT code", "relaxed_again_from": "r²SCAN+rVV10", "calculation": "harmonic phonons", "values": {"highest phonon at Γ without LO–TO splitting": 306}, "vCPU_hours": 4.2, "longest_run": "Our DFT code, PBEsol single point (18 atoms, 432 k-points): 1.7 min on 16 vCPUs (Intel Xeon)", "notes_on_the_results": {"notes": ["The crystal was first relaxed again in that method, from 22.05 to 20.75 Å³ per atom. That method has no dispersion forces, so the low modes that move whole layers, chains or molecules are unsure."]}}, {"method": "revPBE", "program": "our DFT code", "structure_from": "revPBE", "calculation": "lattice dynamics at Γ", "qualified_as": {"highest phonon at Γ with LO–TO splitting": "the same as without the splitting, since it is a metal in revPBE"}, "caution": "Some of these results are doubtful; see the notes after them.", "values": {"highest phonon at Γ without LO–TO splitting": 287, "highest phonon at Γ with LO–TO splitting": 287}, "vCPU_hours": 0.15, "longest_run": "Our DFT code, revPBE DFPT Γ-point phonons with their ground state (3 atoms, 1,944 k-points): 34 s on 16 vCPUs (Intel Xeon)"}, {"method": "RPBE", "program": "our DFT code", "structure_from": "RPBE", "calculation": "lattice dynamics at Γ", "qualified_as": {"highest phonon at Γ with LO–TO splitting": "the same as without the splitting, since it is a metal in RPBE"}, "caution": "Some of these results are doubtful; see the notes after them.", "values": {"highest phonon at Γ without LO–TO splitting": 285, "highest phonon at Γ with LO–TO splitting": 285}, "vCPU_hours": 0.21, "longest_run": "Our DFT code, RPBE DFPT Γ-point phonons with their ground state (3 atoms, 2,592 k-points): 47 s on 16 vCPUs (Intel Xeon)"}], "GGAs with dispersion forces": [{"method": "BEEF-vdW", "program": "VASP 6.6.1", "structure_from": "BEEF-vdW", "calculation": "lattice dynamics at Γ", "qualified_as": {"highest phonon at Γ with LO–TO splitting": "the same as without the splitting, since it is a metal in BEEF-vdW"}, "values": {"highest phonon at Γ without LO–TO splitting": 281, "highest phonon at Γ with LO–TO splitting": 281}}, {"method": "optB86b-vdW", "program": "VASP 6.6.1", "structure_from": "optB86b-vdW", "calculation": "lattice dynamics at Γ", "qualified_as": {"highest phonon at Γ with LO–TO splitting": "the same as without the splitting, since it is a metal in optB86b-vdW"}, "values": {"highest phonon at Γ without LO–TO splitting": 297, "highest phonon at Γ with LO–TO splitting": 297}}, {"method": "optB88-vdW", "program": "VASP 6.6.1", "structure_from": "optB88-vdW", "calculation": "lattice dynamics at Γ", "qualified_as": {"highest phonon at Γ with LO–TO splitting": "the same as without the splitting, since it is a metal in optB88-vdW"}, "values": {"highest phonon at Γ without LO–TO splitting": 286, "highest phonon at Γ with LO–TO splitting": 286}}, {"method": "PBE+D3", "program": "our DFT code", "structure_from": "PBE+D3", "calculation": "lattice dynamics at Γ", "qualified_as": {"highest phonon at Γ with LO–TO splitting": "the same as without the splitting, since it is a metal in PBE+D3"}, "values": {"highest phonon at Γ without LO–TO splitting": 311, "highest phonon at Γ with LO–TO splitting": 311}, "vCPU_hours": 0.15, "longest_run": "Our DFT code, PBE+D3 DFPT Γ-point phonons with their ground state (3 atoms, 3,600 k-points): 33 s on 16 vCPUs (AMD EPYC)"}, {"method": "rev-vdW-DF2", "program": "VASP 6.6.1", "structure_from": "rev-vdW-DF2", "calculation": "lattice dynamics at Γ", "qualified_as": {"highest phonon at Γ with LO–TO splitting": "the same as without the splitting, since it is a metal in rev-vdW-DF2"}, "values": {"highest phonon at Γ without LO–TO splitting": 295, "highest phonon at Γ with LO–TO splitting": 295}}, {"method": "revPBE+D3", "program": "our DFT code", "structure_from": "revPBE+D3", "calculation": "lattice dynamics at Γ", "qualified_as": {"highest phonon at Γ with LO–TO splitting": "the same as without the splitting, since it is a metal in revPBE+D3"}, "values": {"highest phonon at Γ without LO–TO splitting": 328, "highest phonon at Γ with LO–TO splitting": 328}, "vCPU_hours": 0.15, "longest_run": "Our DFT code, revPBE+D3 DFPT Γ-point phonons with their ground state (3 atoms, 3,600 k-points): 34 s on 16 vCPUs (AMD EPYC)"}, {"method": "rVV10", "program": "VASP 6.6.1", "structure_from": "rVV10", "calculation": "lattice dynamics at Γ", "qualified_as": {"highest phonon at Γ with LO–TO splitting": "the same as without the splitting, since it is a metal in rVV10"}, "values": {"highest phonon at Γ without LO–TO splitting": 279, "highest phonon at Γ with LO–TO splitting": 279}}, {"method": "vdW-DF-cx", "program": "VASP 6.6.1", "structure_from": "vdW-DF-cx", "calculation": "lattice dynamics at Γ", "qualified_as": {"highest phonon at Γ with LO–TO splitting": "the same as without the splitting, since it is a metal in vdW-DF-cx"}, "values": {"highest phonon at Γ without LO–TO splitting": 305, "highest phonon at Γ with LO–TO splitting": 305}}, {"method": "vdW-DF2", "program": "VASP 6.6.1", "structure_from": "vdW-DF2", "calculation": "lattice dynamics at Γ", "qualified_as": {"highest phonon at Γ with LO–TO splitting": "the same as without the splitting, since it is a metal in vdW-DF2"}, "values": {"highest phonon at Γ without LO–TO splitting": 252, "highest phonon at Γ with LO–TO splitting": 252}}, {"method": "vdW-DF3-opt2", "program": "VASP 6.6.1", "structure_from": "vdW-DF3-opt2", "calculation": "lattice dynamics at Γ", "qualified_as": {"highest phonon at Γ with LO–TO splitting": "the same as without the splitting, since it is a metal in vdW-DF3-opt2"}, "values": {"highest phonon at Γ without LO–TO splitting": 298, "highest phonon at Γ with LO–TO splitting": 298}}], "meta-GGAs": [{"method": "LAK", "program": "VASP 6.6.1", "structure_from": "LAK", "calculation": "lattice dynamics at Γ", "values": {"highest phonon at Γ without LO–TO splitting": 297}}, {"method": "MS2", "program": "VASP 6.6.1", "structure_from": "MS2", "calculation": "lattice dynamics at Γ", "qualified_as": {"highest phonon at Γ with LO–TO splitting": "the same as without the splitting, since it is a metal in MS2"}, "values": {"highest phonon at Γ without LO–TO splitting": 309, "highest phonon at Γ with LO–TO splitting": 309}}, {"method": "OFR2", "program": "VASP 6.6.1", "structure_from": "OFR2", "calculation": "lattice dynamics at Γ", "qualified_as": {"highest phonon at Γ with LO–TO splitting": "the same as without the splitting, since it is a metal in OFR2"}, "values": {"highest phonon at Γ without LO–TO splitting": 302, "highest phonon at Γ with LO–TO splitting": 302}}, {"method": "revTPSS", "program": "VASP 6.6.1", "structure_from": "revTPSS", "calculation": "lattice dynamics at Γ", "qualified_as": {"highest phonon at Γ with LO–TO splitting": "the same as without the splitting, since it is a metal in revTPSS"}, "values": {"highest phonon at Γ without LO–TO splitting": 301, "highest phonon at Γ with LO–TO splitting": 301}}, {"method": "r²SCAN", "program": "our DFT code", "structure_from": "r²SCAN", "calculation": "lattice dynamics at Γ", "qualified_as": {"highest phonon at Γ with LO–TO splitting": "the same as without the splitting, since it is a metal in r²SCAN"}, "values": {"highest phonon at Γ without LO–TO splitting": 298, "highest phonon at Γ with LO–TO splitting": 298}, "vCPU_hours": 0.83, "longest_run": "Our DFT code, r²SCAN DFPT Γ-point phonons with their ground state (3 atoms, 3,564 k-points): 3.1 min on 16 vCPUs (AMD EPYC)"}, {"method": "r²SCAN+D3", "program": "our DFT code", "structure_from": "r²SCAN+D3", "calculation": "lattice dynamics at Γ", "qualified_as": {"highest phonon at Γ with LO–TO splitting": "the same as without the splitting, since it is a metal in r²SCAN+D3"}, "values": {"highest phonon at Γ without LO–TO splitting": 305, "highest phonon at Γ with LO–TO splitting": 305}, "vCPU_hours": 0.67, "longest_run": "Our DFT code, r²SCAN+D3 DFPT Γ-point phonons with their ground state (3 atoms, 3,600 k-points): 2.5 min on 16 vCPUs (Intel Xeon)"}, {"method": "r²SCAN+D4", "program": "our DFT code", "structure_from": "r²SCAN+D4", "calculation": "lattice dynamics at Γ", "qualified_as": {"highest phonon at Γ with LO–TO splitting": "the same as without the splitting, since it is a metal in r²SCAN+D4"}, "values": {"highest phonon at Γ without LO–TO splitting": 301, "highest phonon at Γ with LO–TO splitting": 301}, "vCPU_hours": 0.24, "longest_run": "Our DFT code, r²SCAN+D4 finite-difference Γ-point phonons with their ground state (3 atoms, 3,600 k-points): 55 s on 16 vCPUs (Intel Xeon)"}, {"method": "r²SCAN+rVV10", "program": "our DFT code", "structure_from": "r²SCAN+rVV10", "calculation": "lattice dynamics at Γ", "qualified_as": {"highest phonon at Γ with LO–TO splitting": "the same as without the splitting, since it is a metal in r²SCAN+rVV10"}, "values": {"highest phonon at Γ without LO–TO splitting": 302, "highest phonon at Γ with LO–TO splitting": 302}, "vCPU_hours": 0.16, "longest_run": "Our DFT code, r²SCAN+rVV10 finite-difference Γ-point phonons with their ground state (3 atoms, 3,600 k-points): 37 s on 16 vCPUs (AMD EPYC)"}, {"method": "r²SCAN+rVV10, harmonic", "program": "our DFT code", "structure_from": "r²SCAN+rVV10", "calculation": "harmonic phonons", "qualified_as": {"highest phonon at Γ with LO–TO splitting": "the same as without the splitting, since it is a metal in r²SCAN+rVV10"}, "caution": "Some of these results are doubtful; see the notes after them.", "values": {"highest phonon at Γ without LO–TO splitting": 303, "highest phonon at Γ with LO–TO splitting": 303}, "vCPU_hours": 3.3, "longest_run": "Our DFT code, r²SCAN+rVV10 single point (6 atoms, 1,280 k-points): 74 s on 16 vCPUs (AMD EPYC)", "notes_on_the_results": {"notes": ["The imaginary modes weren't calculated again with more k-points, although too few can make one where the bands are steep.", "Stability: there are imaginary modes at 2 of the 4 wavevectors that were calculated.", "With every imaginary mode, which is 0.7% of all, taken as a real one of the same size, the sums over the zone give a mean frequency of 156 cm⁻¹, a zero-point energy of 29.0 meV per atom, and at 298 K an entropy of 35.2 and a heat capacity of 23.6 J/(K·mol of atoms)."]}}, {"method": "r²SCAN-L", "program": "VASP 6.6.1", "structure_from": "r²SCAN-L", "calculation": "lattice dynamics at Γ", "qualified_as": {"highest phonon at Γ with LO–TO splitting": "the same as without the splitting, since it is a metal in r²SCAN-L"}, "values": {"highest phonon at Γ without LO–TO splitting": 292, "highest phonon at Γ with LO–TO splitting": 292}}, {"method": "SCAN", "program": "VASP 6.6.1", "structure_from": "SCAN", "calculation": "lattice dynamics at Γ", "qualified_as": {"highest phonon at Γ with LO–TO splitting": "the same as without the splitting, since it is a metal in SCAN"}, "values": {"highest phonon at Γ without LO–TO splitting": 299, "highest phonon at Γ with LO–TO splitting": 299}}], "hybrid functionals": [{"method": "B3LYP", "program": "our DFT code", "structure_from": "B3LYP", "calculation": "lattice dynamics at Γ", "caution": "Some of these results are doubtful; see the notes after them.", "values": {"highest phonon at Γ without LO–TO splitting": 303}, "vCPU_hours": 2.1, "longest_run": "Our DFT code, B3LYP DFPT Γ-point phonons with their ground state (3 atoms, 450 k-points): 3.9 min on 32 vCPUs (AMD EPYC)"}, {"method": "HSE06", "program": "our DFT code", "structure_from": "HSE06", "calculation": "lattice dynamics at Γ", "values": {"highest phonon at Γ without LO–TO splitting": 323}, "vCPU_hours": 1.5, "longest_run": "Our DFT code, HSE06 DFPT Γ-point phonons with their ground state (3 atoms, 576 k-points): 2.7 min on 32 vCPUs (AMD EPYC)"}, {"method": "HSE06+D3", "program": "our DFT code", "structure_from": "HSE06+D3", "calculation": "lattice dynamics at Γ", "qualified_as": {"highest phonon at Γ with LO–TO splitting": "the same as without the splitting, since it is a metal in HSE06+D3"}, "values": {"highest phonon at Γ without LO–TO splitting": 339, "highest phonon at Γ with LO–TO splitting": 339}, "vCPU_hours": 16, "longest_run": "Our DFT code, HSE06+D3 finite-difference Γ-point phonons with their ground state (3 atoms, 3,600 k-points): 30 min on 32 vCPUs (AMD EPYC)"}, {"method": "HSEsol", "program": "our DFT code", "structure_from": "HSEsol", "calculation": "lattice dynamics at Γ", "qualified_as": {"highest phonon at Γ with LO–TO splitting": "the same as without the splitting, since it is a metal in HSEsol"}, "values": {"highest phonon at Γ without LO–TO splitting": 328, "highest phonon at Γ with LO–TO splitting": 328}, "vCPU_hours": 302, "longest_run": "Our DFT code, HSEsol finite-difference Γ-point phonons with their ground state (3 atoms, 3,600 k-points): 9.5 h on 32 vCPUs (Intel Xeon)"}, {"method": "PBE0", "program": "our DFT code", "structure_from": "PBE0", "calculation": "lattice dynamics at Γ", "values": {"highest phonon at Γ without LO–TO splitting": 325}, "vCPU_hours": 1.0, "longest_run": "Our DFT code, PBE0 DFPT Γ-point phonons with their ground state (3 atoms, 576 k-points): 1.9 min on 32 vCPUs (AMD EPYC)"}, {"method": "r²SCAN0", "program": "our DFT code", "structure_from": "r²SCAN0", "calculation": "lattice dynamics at Γ", "values": {"highest phonon at Γ without LO–TO splitting": 330}, "vCPU_hours": 1.3, "longest_run": "Our DFT code, r²SCAN0 DFPT Γ-point phonons with their ground state (3 atoms, 648 k-points): 2.4 min on 32 vCPUs (AMD EPYC)"}, {"method": "r²SCANh", "program": "our DFT code", "structure_from": "r²SCANh", "calculation": "lattice dynamics at Γ", "values": {"highest phonon at Γ without LO–TO splitting": 311}, "vCPU_hours": 1.0, "longest_run": "Our DFT code, r²SCANh DFPT Γ-point phonons with their ground state (3 atoms, 648 k-points): 2.0 min on 32 vCPUs (AMD EPYC)"}]}, "without_a_value": [{"methods": ["the dielectric response, on r²SCAN+rVV10 in our DFT code"], "why": "Our set-up doesn't run it: A permittivity needs an insulator, and this crystal has no gap, or almost none. That goes by its ground state in r²SCAN+rVV10, and not by the real crystal."}, {"methods": ["the dielectric response, on HSE06 in our DFT code"], "why": "It ran, and gave no value of this that we count. Its report says: Permittivity: no result. This run in HSE06, on its own k-mesh, didn't regain the gap that the ground state's run has."}, {"methods": ["the dielectric response, on HSE06+D3 in our DFT code"], "why": "Our set-up doesn't run it: A permittivity needs an insulator, and this crystal has no gap, or almost none. That goes by its ground state in HSE06+D3, and not by the real crystal."}, {"methods": ["the dielectric response, on HSEsol in our DFT code"], "why": "Our set-up doesn't run it: A permittivity needs an insulator, and this crystal has no gap, or almost none. That goes by its ground state in HSEsol, and not by the real crystal."}, {"methods": ["the dielectric response, on PBE0 in our DFT code", "the dielectric response, on r²SCAN0 in our DFT code"], "why": "It ran, and gave no value of this that we count. Its report says: This tool's values are printed only as calculated, and are too unsure to count as results. The response to a field didn't converge with the k-points of our usual mesh, nor with those of a finer one."}, {"methods": ["the dielectric response, on B3LYP in our DFT code"], "why": "It ran, and gave no value of this that we count. Its report says: Permittivity: no result. Its electrons found their state only from a start with a U, so the response's own runs could settle in another."}, {"methods": ["the dielectric response, on r²SCANh in our DFT code"], "why": "It ran, and gave no value of this that we count. Its report says: Permittivity: no result. This run in r²SCANh, on its own k-mesh, didn't regain the gap that the ground state's run has."}, {"methods": ["the dielectric response, on LDA in our DFT code"], "why": "Our set-up doesn't run it: A permittivity needs an insulator, and this crystal has no gap, or almost none. That goes by its ground state in LDA, and not by the real crystal."}, {"methods": ["the dielectric response, on PBEsol in our DFT code"], "why": "Our set-up doesn't run it: A permittivity needs an insulator, and this crystal has no gap, or almost none. That goes by its ground state in PBEsol, and not by the real crystal."}, {"methods": ["the dielectric response, on RPBE in our DFT code"], "why": "Our set-up doesn't run it: A permittivity needs an insulator, and this crystal has no gap, or almost none. That goes by its ground state in RPBE, and not by the real crystal."}, {"methods": ["the dielectric response, on revPBE in our DFT code"], "why": "Our set-up doesn't run it: A permittivity needs an insulator, and this crystal has no gap, or almost none. That goes by its ground state in revPBE, and not by the real crystal."}, {"methods": ["the dielectric response, on BLYP in our DFT code"], "why": "Our set-up doesn't run it: A permittivity needs an insulator, and this crystal has no gap, or almost none. That goes by its ground state in BLYP, and not by the real crystal."}, {"methods": ["the dielectric response, on revPBE+D3 in our DFT code"], "why": "Our set-up doesn't run it: A permittivity needs an insulator, and this crystal has no gap, or almost none. That goes by its ground state in revPBE+D3, and not by the real crystal."}, {"methods": ["the dielectric response, on r²SCAN in our DFT code"], "why": "Our set-up doesn't run it: A permittivity needs an insulator, and this crystal has no gap, or almost none. That goes by its ground state in r²SCAN, and not by the real crystal."}, {"methods": ["the dielectric response, on r²SCAN+D3 in our DFT code"], "why": "Our set-up doesn't run it: A permittivity needs an insulator, and this crystal has no gap, or almost none. That goes by its ground state in r²SCAN+D3, and not by the real crystal."}, {"methods": ["the dielectric response, on r²SCAN+D4 in our DFT code"], "why": "Our set-up doesn't run it: A permittivity needs an insulator, and this crystal has no gap, or almost none. That goes by its ground state in r²SCAN+D4, and not by the real crystal."}, {"methods": ["the dielectric response, on PBE in our DFT code"], "why": "Our set-up doesn't run it: A permittivity needs an insulator, and this crystal has no gap, or almost none. That goes by its ground state in PBE, and not by the real crystal."}, {"methods": ["the dielectric response, on PBE+D3 in our DFT code"], "why": "Our set-up doesn't run it: A permittivity needs an insulator, and this crystal has no gap, or almost none. That goes by its ground state in PBE+D3, and not by the real crystal."}], "notes_on_the_results": {"notes_on_several_methods": [{"methods": ["BLYP", "revPBE", "RPBE", "B3LYP"], "note": "Its relaxation moved far from the starting structure, so its bonding may differ from the real crystal's."}, {"methods": ["BLYP", "revPBE", "RPBE", "B3LYP"], "note": "Its layers, chains or molecules are all but unbound in this functional, so its volume probably depends on where the relaxation stopped."}]}}